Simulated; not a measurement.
{"formula": "InGa3As4", "space_group": "P-43m", "property": "point defect", "of": {"defect": "Sn on In's site"}, "method": {"name": "r²SCAN+rVV10 supercell at one k-point, searched from several starting structures in PBEsol, corrected for its size, and set against HSE06's band edges", "program": "VASP 6.6.1, with our DFT code for the band edges and the permittivity, and pydefect 0.10.1 for the correction", "known_error": "Twenty donors' levels were 0.15 eV from measured ones on average, but the seven deeper than 0.1 eV were 0.4 off and the worst 1.4; formation energies were 0.5 eV off for Schottky and Frenkel pairs, nearly all in halides, and a like calculation of neutral oxygen vacancies was 0.8 eV off."}, "notes": ["Charges from +1 to −1 were calculated, in a supercell of 48 atoms whose images lie 10.0 Å apart. There, at one mean-value k-point, away from Γ, VASP relaxed nine defect structures with PBEsol, and then, with r²SCAN+rVV10, the best at each charge that the defect held. A relaxation stops, often at its first step in the second functional, once it is predicted to gain under 4 meV more in the first or 8 meV in the second, and that gain is counted. One that runs out of steps may have up to 50 meV left. The size correction (after Kumagai and Oba) uses a static permittivity of 14.3.", "A DX centre isn't ruled out, since the search has missed that deep state of charge −1 in other such donors. Only the nearest neighbours are listed, so longer bonds may be left out."], "caution": "Some of these results are doubtful; see the notes after them.", "values": {"host_band_gap_eV": 1.0, "stable_charges": [1, 0], "further_charges_may_be_stable": true, "transition_levels": [{"charges": "+1/0", "above_valence_band_eV": 0.99, "below_conduction_band_eV": 0.01, "kind": "shallow donor"}], "formation_energy_with_fermi_level_at_valence_band_top_eV": {"+1": -0.56, "0": 0.43}, "formation_energy_with_fermi_level_in_mid_gap_eV": -0.06, "growth_for_these_energies": {"favours_the_defect": "most", "chemical_potentials_from_elements_at_0_K_eV": {"Sn": -0.07, "In": -0.62}, "in_equilibrium_with": ["the phases into which the crystal would decompose, in its place", "solid GaAs from the Materials Project", "solid SnAs from the Materials Project"]}}, "structure": {"cell": {"a": 5.757}, "sites": [["In", "1a", 0, 0, 0], ["Ga", "3c", 0, 0.5, 0.5], ["As", "4e", 0.2596, 0.2596, 0.2596]], "relaxed_in": "r²SCAN+rVV10", "starting_structure": "an ordered model of a disordered alloy, made by putting other elements into a structure from the Materials Project or the Crystallography Open Database and relaxing it with the learned potential PET-OMat"}, "ground_state": {"method": "r²SCAN+rVV10", "program": "our DFT code", "energy_above_hull_meV_per_atom": 20, "magnetic_order": "none"}, "notes_on_the_results": {"notes": ["Aligned by the mean electrostatic potential, HSE06's valence-band top lies 0.15 eV below r²SCAN+rVV10's, and its conduction-band bottom 0.24 eV above r²SCAN+rVV10's, whose gap is 0.61 eV with the supercell's settings. Unless it is said below, a deep level stays put while those edges move, so its depth changes by that edge's shift.", "The level (+1/0) is shallow: no deeper state of its electron was found by a search that began in PBEsol, and a hydrogen-like model with a calculated band mass of 0.068 free-electron masses binds it by under 0.01 eV.", "At a charge of +1, it has 4 As at 2.59 Å, where In had 4 As at 2.59 Å.", "These energies put the crystal 20 meV per atom above its competing phases of other formulas, which is within the functional's error, so it is taken as level with them, which narrows the chemical potentials' range or fixes them.", "With the Fermi level at the valence-band top, the formation energy is 2.97 eV at a charge of −1. By these runs that charge is never stable, and in a larger cell the defect may not keep it.", "With the Fermi level less than 0.56 eV above the valence-band top its energy is below zero, so it would form until it had pushed the Fermi level back.", "The remaining notes are on the crystal's structure and ground state.", "At its size, the gap in r²SCAN+rVV10 is typically 20 to 40% too narrow, by our tests, and can be under half the real one."]}, "run_times": {"this_property": ["Our DFT code, r²SCAN single point, 2 runs (8 atoms): 5 s (54 k-points) and 7 s (256 k-points) on 4 vCPUs (AMD EPYC).", "Our DFT code, r²SCAN single point with band energies, 3 runs (8 atoms): from 5 s (128 k-points, bands at 2 k-points) to 11 s (128 k-points, bands at 48 k-points) on 4 vCPUs (AMD EPYC), summing to 21 s.", "Our DFT code, HSE06 single point with band energies (8 atoms, 5×5×5 k-mesh, bands at 1 k-point): 36 s on 16 vCPUs (AMD EPYC).", "Our DFT code, r²SCAN DFPT Γ-point phonons, permittivity and Born charges with their ground state (8 atoms, 256 k-points, 256-point k-mesh for the density and further k-points of its own for the field's response): 33 s on 16 vCPUs (AMD EPYC).", "pydefect, finite-size charge corrections, 8 runs: 2 to 3 s each on 4 vCPUs, summing to 18 s.", "Its runs, timed or not, include those on the perfect crystal, and any on an element, but not those behind its hull of competing phases."]}}